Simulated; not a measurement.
{"property": "binding of a point defect to a dislocation", "host": "Si", "host_structure": "diamond-cubic", "dislocation": "perfect 60° dislocation", "burgers_vector": "1/2⟨110⟩, 3.85 Å long", "line": "⟨110⟩", "glide_plane": "{111}", "form": "glide set, with a 5/7 ring and its core atoms paired along the line (rings as seen along the line)", "defect": "interstitial Ar", "series": ["Interstitials at the perfect 60° dislocation (glide set) in Si, by defect", "Interstitial Ar at the dislocations of Si, by dislocation", "Interstitial Ar at the perfect 60° dislocation (glide set) in diamond-cubic elements, by host"], "definition": "The defect's energy in the perfect crystal less that at its best place found at the core, each over the same cell without it, so that a positive value means attraction. The defect is defined by the atoms added and removed, and may take any shape. The main value has the Fermi level at the middle of each method's own gap, and on each side the charge that HSE06 makes stable there, among those found. The cores' own bands keep their filling.", "cell": "A periodic cell of 576 atoms, 15.4 Å long along the line, has two straight dislocations of opposite sign. Each lies 18 Å from the nearest other, and the cell was strained to cancel its mean stress, except along the line. They were begun undissociated, and the cell is too small for widely split partials. One dislocation takes the defect.", "method": "Plane-wave PAW DFT in our DFT code, at 0 K, with no vibrations or spin–orbit coupling. Every run has a cutoff of 330 eV (the middle of its fade, and below the program's default for many elements) and Gaussian smearing of 0.01 eV. r²SCAN relaxed the structures, at its own lattice. The values in HSE06 and a dielectric-dependent r²SCAN hybrid (8.5% exact exchange, which is 1/ε∞ in r²SCAN) are single points on those. Each supercell's energy follows our DFT code's search for lower electronic states, magnetic ones included. The reference is a perfect supercell of 576 atoms with the same length along the line. Forces are under 0.02 eV/Å, at the k-point (¼, ¼, ¼). Charged cells have Kumagai and Oba's correction, with r²SCAN's static permittivity (a mean of 11.7), and the two cells are aligned by the potential at the atoms farthest from the cores. A charge counts only where our own test finds its carriers bound to the defect, and not spread through the cell or along a core. A carrier that only a hybrid's own relaxation would trap is missed.", "search": "At the core the learned potential PET-MAD made 96 relaxations, from unlike hollows and other places and from random leaps. At each charge of the main search another learned potential relaxed 76 starts. DFT relaxed 5 structures: the lowest of those, and at other charges its own lowest. The perfect crystal was searched likewise, with 14 in DFT.", "known_errors": "This kind of calculation missed its small check against measurements. In Si, r²SCAN binds neutral O 44% and neutral B 90% more strongly than measured, and neutral Au 53% more weakly, though measurements average over sites. A weaker check of sites, mostly against images of nitride alloys, passed with 9 of 10: in eight cases in GaN, AlN and diamond (four from one experiment) r²SCAN puts the solute on the observed side of the core, as its size alone would, and in GaN it picks the dislocation that gathers more Al, but not the one that gathers more Mg. Binding energies in other hosts, and the charge levels, are unchecked. In 15 repeats, a cell with 1.8 times the atoms changed r²SCAN's binding by 0.025 eV (3%) on average, and by up to 0.08 eV (20%) for a charged dopant in GaAs. In 5, a longer line changed it by 0.016 eV (1%) on average. In 29 random cases, two searches from different seeds, one twice as wide and neither with exchanges of atoms, gave main values within 0.05 eV in 25. For a vacancy and an interstitial in SiC they differed by 0.6 and 0.7 eV (19 and 66%). In 6 cases the energy at some charge differed by over 0.1 eV, so the other charges and the levels are less sure. On 67 bindings in 14 semiconductors, r²SCAN in VASP differed by 0.024 eV (2%) on average, and at most by 0.18 eV (43%), for Cu in InP. That leaves out five in which VASP ended in another spin state, and those in which it gave no value. In 58 tests of r²SCAN, PBEsol and RPBE on small cells, these settings gave forces within 0.5% of those at 600 eV with the default cores.", "doubts": ["Some of these results are doubtful; see the notes after them."], "charge": {"at_the_core": 0, "in_the_perfect_crystal": 0}, "binding_energy_eV": {"r²SCAN": 4.91, "HSE06": 4.7, "dielectric-dependent r²SCAN hybrid": 4.94}, "agreement": "All find attraction. They span 0.24 eV, or 5% of their mean size.", "by_charge": {"+2": {"r²SCAN at the core": "leaves holes in a band", "r²SCAN in the perfect crystal": "4 Si at 2.40–2.95 Å, 0.0 μB, and metastable, as freeing carriers to a band gains 0.12 eV"}, "+1": {"r²SCAN at the core": "not calculated", "r²SCAN in the perfect crystal": "3 Si at 2.34–2.90 Å, 1.0 μB"}, "0": {"r²SCAN at the core": "15 Si at 3.01–3.74 Å, 0.0 μB", "r²SCAN in the perfect crystal": "10 Si at 2.55–2.83 Å, 0.0 μB", "binding_eV": {"r²SCAN": 4.91, "HSE06": 4.7}}, "−1": {"r²SCAN at the core": "not calculated", "r²SCAN in the perfect crystal": "5 Si at 2.55–3.11 Å, 1.0 μB"}, "−2": {"r²SCAN at the core": "leaves electrons in a band", "r²SCAN in the perfect crystal": "8 Si at 2.70–3.20 Å, 0.0 μB, and metastable, as freeing carriers to a band gains 0.11 eV"}}, "charge_levels": {"about": "Transitions between the charges that count, in eV above the perfect crystal's valence edge, so with no shallow, hydrogen-like ones. HSE06 has only the charges that r²SCAN makes stable, or nearly so, in or near its gap, at the core or in the crystal. The core's are given only within the window in which the clean core stays neutral, as judged by the clean array's bands and by opening a bond to trap two carriers.", "r²SCAN": {"crystal's_gap": 0.77, "in_the_perfect_crystal": {"+1/0": 0.21, "0/−1": 0.75}, "window": [0.21, 0.34], "at_the_core": "none found", "binding_eV_with_the_Fermi_level_at_the_window's_ends": [4.91, 4.91]}, "HSE06": {"crystal's_gap": 1.15, "in_the_perfect_crystal": {"+2/+1": 0.14, "+1/0": 0.29}, "window": [0.23, 0.73], "at_the_core": "none found", "binding_eV_with_the_Fermi_level_at_the_window's_ends": [4.65, 4.7]}}, "by_place": {"about": "r²SCAN's binding at each unlike place that it relaxed, with the charge 0 there and in the perfect crystal.", "columns": ["x from the core's middle (Å)", "y", "the clean site's volume (% over the crystal's)", "nearest atoms", "binding (eV)"], "rows": [[-0.1, -0.3, 4.3, "15 Si at 3.01–3.74 Å", 4.91], [-0.4, -0.8, 6.6, "12 Si at 2.83–3.37 Å", 4.41]]}, "structures_in_r²SCAN": {"about": "Of the main states. Atoms are given in Å from the guest, with z along the line, and at the core y normal to {111}. The crystal's nearest neighbours are 2.36 Å apart. An interstitial's clean site is the six nearest atoms of the clean cell. A Löwdin charge depends on its basis, and suits only a comparison of the two places.", "clean_core": {"period_ang": 7.7, "in_7.70_ang_of_line": {"rings_of_3_4_5_or_7_atoms": {"5": 5, "7": 6}, "atoms_without_their_four_usual_neighbours": {}}, "shortest_and_longest_bonds_ang": {"Si–Si": [2.28, 2.54]}, "least_and_greatest_bond_angle_deg": [91, 138]}, "at_the_core": {"ang_from_the_core's_middle": 0.3, "side": "level with its middle", "clean_site's_Voronoi_volume_percent_over_the_crystal's": 4.3, "electron's_potential_energy_at_the_clean_site_over_the_far_atoms'_eV": -0.04, "nearest_atoms": "15 Si at 3.01–3.74 Å", "host_atoms_that_moved_over_0.3_bonds": 2, "Lowdin_charge_e": 0.12, "moment_added_to_the_cell_muB": 0.0, "atoms": ["Ar 0.00 0.00 0.00", "Si -0.62 0.62 -2.88", "Si 2.94 -0.44 0.76", "Si -0.36 0.74 2.95", "Si -2.43 -0.46 -1.90", "Si -2.26 -0.42 2.19", "Si 2.88 0.53 -1.41", "Si 1.48 -0.48 -2.95", "Si 1.95 0.54 2.70", "Si -3.41 0.35 0.12", "Si -0.75 2.83 1.83", "Si -0.42 -3.41 0.49", "Si 2.06 -2.73 0.73", "Si -1.79 -2.76 -1.51", "Si -0.77 2.85 -2.22", "Si 2.40 2.77 -0.75", "Si -1.80 3.49 -0.18", "Si -1.72 -2.74 2.36", "Si 1.35 3.60 1.26"]}, "in_the_perfect_crystal": {"nearest_atoms": "10 Si at 2.55–2.83 Å", "host_atoms_that_moved_over_0.3_bonds": 0, "Lowdin_charge_e": 0.3, "moment_added_to_the_cell_muB": 0.0, "relaxation_volume_from_the_cell's_pressure_ang3": 25.0, "atoms": ["Ar 0.00 0.00 0.00", "Si -2.40 -0.85 0.00", "Si 0.01 2.55 0.00", "Si 1.21 -0.85 2.07", "Si 1.21 -0.85 -2.07", "Si -2.30 1.63 0.00", "Si 1.16 1.63 1.99", "Si 1.16 1.63 -1.99", "Si -1.15 -1.64 1.99", "Si -1.15 -1.64 -1.99", "Si 2.31 -1.63 0.00"]}}, "notes_on_the_results": {"doubts": ["In r²SCAN the clean cell would itself take up charge at that Fermi level, so the neutral line isn't the true reference there."]}, "run_times": ["r²SCAN relaxation of the host alone in the dipole's cell, with a search for lower electronic states, in our DFT code (576 atoms): 521 s on 32 vCPUs (Intel Xeon).", "a search of a defect's sites and shapes, with the learned potential PET-MAD, 2 runs (576 atoms): 258 to 302 s each on 16 vCPUs (AMD EPYC, Intel Xeon).", "r²SCAN relaxation of the defect in the dipole's cell, with a search for lower electronic states, in our DFT code, 5 runs (577 atoms): 25 to 111 s each on one H100.", "relaxations with a learned potential, and not DFT, 8 runs (577 atoms): 4 to 18 s each on one shared H100.", "r²SCAN relaxation of the host after the guest has left, in the dipole's cell, with a search for lower electronic states, in our DFT code, 2 runs (576 atoms): 27 to 30 s each on one H100.", "HSE06 single point of the defect in the dipole's cell, with a search for lower electronic states, in our DFT code (577 atoms): 47 s on one H100.", "HSE06 single point of the host alone in the dipole's cell, with a search for lower electronic states, in our DFT code (576 atoms): 46 s on one H200.", "r²SCAN relaxation of carriers that the clean core traps, in the dipole's cell, with a search for lower electronic states, in our DFT code, 2 runs (576 atoms): 480 to 506 s each on 32 vCPUs (AMD EPYC).", "dielectric-dependent r²SCAN hybrid single point of the defect in the dipole's cell, with a search for lower electronic states, in our DFT code (577 atoms): 60 s on one H100.", "dielectric-dependent r²SCAN hybrid single point of the host alone in the dipole's cell, with a search for lower electronic states, in our DFT code (576 atoms): 60 s on one H200.", "r²SCAN relaxation of the host alone in the perfect supercell, with a search for lower electronic states, in our DFT code (576 atoms): 321 s on 32 vCPUs (AMD EPYC).", "r²SCAN relaxation of the defect in the perfect supercell, with a search for lower electronic states, in our DFT code, 14 runs (577 atoms): 27 to 116 s each on one H100.", "HSE06 single point of the defect in the perfect supercell, with a search for lower electronic states, in our DFT code, 5 runs (577 atoms): 46 to 53 s each on one H100.", "HSE06 single point of the host alone in the perfect supercell, with a search for lower electronic states, in our DFT code (576 atoms): 47 s on one H100.", "dielectric-dependent r²SCAN hybrid single point of the defect in the perfect supercell, with a search for lower electronic states, in our DFT code (577 atoms): 67 s on one H100.", "dielectric-dependent r²SCAN hybrid single point of the host alone in the perfect supercell, with a search for lower electronic states, in our DFT code (576 atoms): 56 s on one H200."]}